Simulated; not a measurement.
{"formula": "Ba2Pd3Ga2", "space_group": "C2/m", "property": "orbital make-up of the electronic states", "method": {"name": "r²SCAN, with Löwdin's projections of the states", "program": "our DFT code", "known_error": "In our tests on 61 crystals, our DFT code and VASP agreed within 0.05 eV on a centre and 1 point on a share nine times in ten, but another choice of orbitals often changes a share by 10 to 60% of itself, and typically moves a centre by 0.1 eV, or by 0.3 for an early metal's d and 0.7 for a metal's p."}, "notes": ["Our DFT code projects the states on free atoms' orbitals, made orthogonal by Löwdin's method, and our own script averages over energy, so counts and shares are approximate.", "A shell's centre is the mean energy of the middle 80% of its filled states, over all its element's atoms, and its marks are the means around their 10% and 90% points. Its count includes its share of the bonds, so a formally empty shell has one too.", "Energies are from the Fermi level, and states are counted down to −12 eV, or −17 for Ba 5p, Ga 4s and Ga 4p. A shell may have gaps between its marks, so its centre is a mean and needn't be a level. Weight in a distant band can pull a mark far out, and the centre too.", "Densities of states are of both spins, and are converged to about 5%, except beside narrow peaks and in dips. Those at the Fermi level are averaged over about 0.1 eV, so beside a steep edge they take in its tail.", "The rest of the states lies in shells that aren't named, such as most elements' outer s, or in no orbital, as between the atoms. Most metals' empty p shells aren't projected on, so their neighbours' counts and shares take in part of that weight.", "The empty d shell of Ba is projected on for the shares, and not for the counts.", "The d shell of Ba is wide enough to take in part of the neighbours' states, so its weight at the Fermi level can be too high.", "These states are calculated without spin–orbit coupling, which would split Ba 5p."], "structure": {"cell": {"a": 12.254, "b": 4.111, "c": 7.471, "beta": 116.93}, "sites": [["Ba", "4i", 0.3654, 0, 0.2543], ["Pd", "2a", 0, 0, 0], ["Pd", "4i", 0.1602, 0, 0.4271], ["Ga", "4i", 0.3722, 0, 0.7838]], "relaxed_in": "r²SCAN", "starting_structure": "a calculated one from the Alexandria database"}, "values": {"filled_shells": {"Ba 5p": {"electrons_per_atom": 5.9, "centre_eV": -14.05, "lower_mark_eV": -14.5, "upper_mark_eV": -13.5}, "Pd 4d": {"electrons_per_atom": 9.4, "centre_eV": -2.97, "lower_mark_eV": -4.2, "upper_mark_eV": -1.9}, "Ga 4s": {"electrons_per_atom": 1.4, "centre_eV": -6.23, "lower_mark_eV": -7.8, "upper_mark_eV": -1.4}, "Ga 4p": {"electrons_per_atom": 2.4, "centre_eV": -2.46, "lower_mark_eV": -5.9, "upper_mark_eV": -0.3}}, "states_at_the_fermi_level_per_eV_per_atom": 0.58, "mean_states_per_eV_per_atom_in_ranges_from_the_fermi_level": {"−1.5 to 0 eV": 0.48, "−0.3 to 0 eV": 0.48, "0 to 0.3 eV": 0.64, "0 to 1.5 eV": 0.61}, "shares_at_the_fermi_level_percent": {"Ba 5d": 34, "Ga 4p": 34, "Pd 4d": 17, "Ga 4s": 3, "the rest": 12}, "states_at_the_fermi_level_per_eV_per_atom_of_its_element": {"Ba 5d": 0.7, "Pd 4d": 0.22, "Ga 4s": 0.06, "Ga 4p": 0.69}}, "ground_state": {"method": "r²SCAN", "program": "our DFT code", "energy_above_hull_meV_per_atom": 97, "magnetic_order": "none"}, "notes_on_the_results": {"notes": ["Within 1.5 eV of the Fermi level the density of states, per eV and atom and averaged over about 0.1 eV, is highest (0.70) at +1.15 eV. Within 1.5 eV of the Fermi level it is lowest (0.29) at the lower end of that range."]}, "run_times": {"this_property": ["Our DFT code, r²SCAN single point with density of states, 2 runs (7 atoms, 486 k-points, 2,890-point k-mesh for the density of states): 37 to 41 s each on 16 vCPUs (AMD EPYC).", "Of these, the runs added for the analysis of the shells (methods run: r²SCAN) used 11 vCPU-minutes.", "Of these, the runs added for the analysis of the Fermi level (methods run: r²SCAN) used 9.9 vCPU-minutes.", "A calculation may also rest on runs that weren't added for it."]}}